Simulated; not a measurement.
{"material": "amorphous Ta₉₂Ti₈ oxide", "family": "optical oxide films and glasses", "design": {"base": "Ta", "second": "Ti", "second_percent": 8, "third": null, "third_percent": 0, "fourth": null, "fourth_percent": 0}, "nominal_atomic_percent": {"O": 71.1, "Ta": 26.59, "Ti": 2.31}, "method": "One cell of this glass, which learned potentials quenched from the melt and DFT then relaxed. One cell's values scatter about the glass's. Springs kept the hot anions from pairing. So fast a quench leaves more disorder than a real glass has, and the composition may really crystallise or unmix. VASP then calculated the cells in r²SCAN+rVV10 at one k-point, without spin. A cell counts as relaxed if no force is over 0.15 eV/Å. A learned potential proposes how the ions follow a strain or a field, and directions in which it slides are pinned. That can leave one cell's modulus a fifth too high. The moduli are Voigt's averages, an upper bound. Neighbours are counted within 1.32 times the cation's usual distance to its three nearest anions, and their means are over the cations. The mean bond length averages each kind of bond's median. The formation energy is from the elements' crystals and molecules, whose runs had their own cutoff and k-meshes, with no correction. The electrons' responses are plain r²SCAN's. The spectrum is of independent electrons on a finer mesh, with the empty bands raised by HSE06's shift. Tauc's line is fitted where α is 30,000 to 200,000 per cm, and no gap is given where it ends well below the cells' lowest transitions. The index is at 633 nm, from ε∞ in a finite field, with that spectrum's dispersion.", "check_against_measurements": {"summary": "Against measurements on dense films and bulk glasses of oxides and oxynitrides, this method's mean error, and its root-mean-square error in a change, were: density 1% low and 5% (45 cases); Young's modulus 18% low and 21% (29 cases); index 1% high and 3% (34 cases); dielectric constant κ 3% low and 37% (76 cases); Tauc gap 13% low and 23% (31 cases, and 1 with no value). Over amorphous materials of all sorts, they were 1% high and 2% for 50 bond lengths, and 1% high and 13% for 53 coordination numbers. No formation energy or thermal conductivity was compared.", "properties": {"density": {"bar": "met", "least_change_taken_as_resolved": "12%"}, "Young's modulus": {"bar": "missed, with an error in a change of 21% (23% among films), against a bar of 11% and 64% for predicting no change", "least_change_taken_as_resolved": "26%"}, "refractive index": {"bar": "missed, with an error in a change of 4.1% among films, against a bar of 3.5% and 19% for predicting no change", "least_change_taken_as_resolved": "7%"}, "dielectric constant κ": {"bar": "missed, with an error in a change of 37% (45% among films), against a bar of 15% and 90% for predicting no change", "least_change_taken_as_resolved": "57%"}, "Tauc gap": {"bar": "missed, with an error in a change of 23%, against a bar of 9% and 39% for predicting no change", "least_change_taken_as_resolved": "26%"}, "mean bond length": {"bar": "missed, with an error in a change of 2.7% among films, against a bar of 2% and 22% for predicting no change", "least_change_taken_as_resolved": "4%"}, "mean coordination number": {"bar": "missed, with an error in a change of 13% (15% among films), against a bar of 10% and 69% for predicting no change", "least_change_taken_as_resolved": "17%"}}}, "atoms_in_the_cell": {"O": 71, "Ta": 26, "Ti": 3}, "density_g_per_cm3": 7.078, "youngs_modulus_gpa": 77.759, "mean_coordination": 5.517, "mean_bond_length_angstrom": 1.951, "formation_energy_ev_per_atom": -3.034, "bulk_modulus_gpa": 49.909, "shear_modulus_gpa": 31.346, "failures": [], "structure_from_the_learned_potential": {"cubic_cell_side_angstrom": 11.222, "positions_angstrom": {"O": [[2.605, 2.501, 9.089], [6.231, 4.327, 6.933], [8.384, 8.439, 3.971], [4.122, 0.643, 0.491], [6.632, 0.816, 10.894], [8.896, 11.077, 4.379], [10.995, 10.514, 5.825], [10.507, 1.12, 1.023], [3.844, 2.455, 6.747], [0.567, 5.783, 5.892], [1.176, 0.368, 9.387], [10.697, 3.199, 10.116], [6.432, 7.104, 8.153], [9.059, 6.663, 2.156], [0.318, 7.905, 1.614], [1.53, 10.506, 0.87], [9.984, 0.525, 9.399], [8.479, 5.782, 4.814], [2.687, 10.899, 5.324], [9.825, 2.124, 3.751], [7.824, 5.619, 10.503], [5.942, 7.773, 2.811], [9.489, 0.839, 6.933], [4.42, 5.409, 8.75], [4.95, 3.296, 10.212], [9.482, 9.628, 7.502], [0.26, 0.123, 3.18], [6.556, 1.971, 7.808], [1.563, 3.407, 5.319], [7.745, 1.076, 2.053], [2.191, 9.304, 3.344], [3.052, 7.651, 8.101], [10.853, 8.813, 4.135], [2.907, 6.982, 1.591], [7.362, 9.396, 5.962], [5.274, 0.838, 5.236], [6.063, 6.82, 5.561], [0.85, 5.342, 2.015], [5.3, 2.592, 1.987], [7.44, 2.284, 5.272], [1.728, 7.898, 10.766], [0.647, 7.155, 8.23], [9.457, 5.987, 7.856], [3.156, 10.026, 9.704], [3.672, 5.794, 6.158], [9.193, 4.012, 1.396], [0.784, 1.465, 7.193], [10.672, 5.757, 10.809], [5.038, 5.519, 1.489], [4.0, 9.157, 1.199], [7.046, 4.607, 2.99], [8.738, 8.11, 9.626], [10.548, 4.771, 3.976], [5.538, 10.823, 2.699], [1.734, 1.708, 0.198], [1.444, 9.846, 7.353], [9.897, 7.688, 6.2], [3.12, 0.791, 2.993], [1.932, 7.92, 5.673], [5.179, 3.644, 4.705], [11.155, 9.282, 9.188], [4.686, 0.941, 9.151], [5.868, 7.755, 11.022], [7.905, 3.066, 10.151], [9.363, 9.918, 1.858], [1.104, 2.695, 2.594], [3.177, 4.526, 3.256], [1.994, 4.595, 7.87], [9.729, 3.635, 6.348], [2.323, 4.99, 10.792], [4.847, 9.249, 4.771]], "Ta": [[10.065, 7.857, 8.179], [1.519, 0.869, 2.055], [4.831, 7.39, 1.383], [9.43, 0.586, 2.625], [2.048, 2.83, 7.056], [2.039, 6.408, 6.928], [5.723, 2.5, 6.191], [1.335, 4.221, 3.532], [6.479, 8.313, 4.639], [2.173, 8.858, 1.531], [11.015, 11.043, 7.885], [9.923, 8.314, 2.563], [4.26, 10.969, 4.209], [7.177, 7.163, 9.83], [1.897, 8.834, 9.013], [3.151, 0.705, 10.075], [9.238, 9.518, 5.491], [5.831, 0.892, 1.358], [9.214, 2.01, 5.55], [5.308, 5.853, 7.132], [9.193, 4.231, 10.818], [5.194, 4.19, 2.914], [1.082, 6.155, 0.372], [11.175, 1.451, 10.517], [1.349, 9.592, 5.17], [9.888, 5.52, 5.978]], "Ti": [[6.249, 2.108, 9.606], [3.429, 4.126, 9.613], [8.863, 5.08, 3.043]]}}, "structure_relaxed_by_dft": {"cubic_cell_side_angstrom": 11.197, "positions_angstrom": {"O": [[2.595, 2.476, 9.058], [6.234, 4.325, 6.979], [8.347, 8.443, 3.964], [4.122, 0.622, 0.491], [6.622, 0.779, 10.862], [8.899, 11.099, 4.403], [10.964, 10.503, 5.817], [10.506, 1.153, 1.033], [3.86, 2.469, 6.741], [0.594, 5.747, 5.799], [1.179, 0.344, 9.38], [10.685, 3.206, 10.047], [6.395, 7.114, 8.188], [9.001, 6.657, 2.137], [0.309, 7.894, 1.611], [1.507, 10.507, 0.849], [9.955, 0.503, 9.422], [8.432, 5.736, 4.789], [2.665, 10.932, 5.32], [9.804, 2.16, 3.717], [7.783, 5.598, 10.459], [5.861, 7.707, 2.877], [9.461, 0.828, 6.97], [4.375, 5.386, 8.749], [4.93, 3.254, 10.192], [9.473, 9.579, 7.501], [0.262, 0.132, 3.183], [6.575, 1.929, 7.779], [1.559, 3.354, 5.297], [7.727, 1.071, 2.049], [2.193, 9.318, 3.336], [3.079, 7.618, 8.045], [10.819, 8.796, 4.133], [2.871, 6.971, 1.603], [7.351, 9.421, 5.972], [5.269, 0.869, 5.206], [6.081, 6.829, 5.607], [0.836, 5.339, 2.01], [5.271, 2.567, 2.001], [7.446, 2.304, 5.252], [1.739, 7.894, 10.741], [0.683, 7.119, 8.193], [9.472, 5.934, 7.845], [3.172, 9.99, 9.672], [3.693, 5.766, 6.118], [9.183, 4.005, 1.359], [0.771, 1.431, 7.188], [10.632, 5.774, 10.761], [4.993, 5.479, 1.42], [3.989, 9.138, 1.171], [6.996, 4.622, 2.923], [8.768, 8.094, 9.63], [10.505, 4.765, 3.957], [5.529, 10.765, 2.7], [1.755, 1.744, 0.194], [1.444, 9.814, 7.324], [9.857, 7.64, 6.183], [3.121, 0.812, 2.975], [1.935, 7.904, 5.636], [5.211, 3.682, 4.696], [11.154, 9.239, 9.173], [4.686, 0.906, 9.104], [5.941, 7.793, 11.107], [7.889, 3.038, 10.114], [9.339, 9.913, 1.856], [1.09, 2.711, 2.604], [3.152, 4.529, 3.262], [1.985, 4.568, 7.828], [9.743, 3.598, 6.316], [2.296, 4.98, 10.772], [4.809, 9.246, 4.824]], "Ta": [[10.057, 7.8, 8.173], [1.514, 0.905, 2.039], [4.808, 7.361, 1.404], [9.431, 0.606, 2.623], [2.048, 2.797, 7.038], [2.052, 6.38, 6.872], [5.736, 2.525, 6.182], [1.284, 4.241, 3.556], [6.449, 8.326, 4.669], [2.161, 8.86, 1.51], [10.98, 11.006, 7.892], [9.88, 8.295, 2.557], [4.244, 10.963, 4.203], [7.178, 7.191, 9.85], [1.916, 8.8, 8.969], [3.159, 0.693, 10.052], [9.228, 9.492, 5.496], [5.836, 0.875, 1.366], [9.207, 1.955, 5.534], [5.299, 5.86, 7.151], [9.173, 4.234, 10.752], [5.119, 4.187, 2.891], [1.067, 6.166, 0.373], [11.166, 1.464, 10.49], [1.35, 9.593, 5.155], [9.872, 5.483, 5.928]], "Ti": [[6.249, 2.072, 9.575], [3.409, 4.1, 9.607], [8.783, 5.052, 2.999]]}}, "run_times": ["melt and quench on the learned potential PET-MAD-S 1.6 (with VASP's single points, to correct its pressure), 6 runs (97 to 100 atoms): 4,490 to 9,214 s each on 4 vCPUs (AMD EPYC, Intel Xeon).", "r²SCAN+rVV10 relaxation in VASP, 6 runs (97 to 100 atoms): 540 to 2,455 s each on 16 vCPUs (AMD EPYC, Intel Xeon).", "r²SCAN response to a field in VASP, 4 runs (97 to 100 atoms): 1,569 to 3,670 s each on 16 vCPUs (AMD EPYC).", "r²SCAN+rVV10 force constants in VASP, 4 runs (97 to 100 atoms): 611 to 1,099 s each on 16 vCPUs (AMD EPYC).", "r²SCAN+rVV10 elastic constants in VASP, 6 runs (97 to 100 atoms): 889 to 1,418 s each on 16 vCPUs (AMD EPYC, Intel Xeon).", "HSE06 levels in VASP, 4 runs (97 to 100 atoms): 264 to 354 s each on 16 vCPUs (AMD EPYC, Intel Xeon).", "r²SCAN optical spectrum in VASP, 4 runs (97 to 100 atoms): 375 to 970 s each on 16 vCPUs (AMD EPYC)."]}